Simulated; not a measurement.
{"formula": "Ba2LaTaO6", "space_group": "C2/m", "property": "surface energy and band edges", "of": {"face": "(1 1 1)", "termination": "O, with O at 0.30 Å and O at 1.20 Å beneath it as cut"}, "method": {"name": "r²SCAN on a slab, with HSE06 for the band edges that are marked so", "program": "dft", "known_error": "In our tests on ten faces, ionisation energies were on average 0.4 eV off in HSE06 and 0.8 in r²SCAN, and up to 1.1 and 1.7 too low (MgO), and seven faces' affinities 0.3 and 0.4 eV off on average, and up to 0.9 and 1.2; the surface energy is untested."}, "notes": ["The band edges are the crystal's own, and leave out the face's states in the gap.", "The cut parts a slightly buckled plane of atoms, and a face that ends in the whole plane can have very different values.", "The cut breaks 11.4 Ba–O (2.79 to 3.28 Å), 3.8 La–O (2.39 Å) and 3.8 Ta–O (2.00 Å) bonds per nm², besides 7.6 Ba–O (3.38 Å) contacts, for the two new faces together.", "The slab is bare and stoichiometric. A learned potential (PET-OMat) chose its cut and starting positions, from which r²SCAN relaxed it, with its middle held. A reconstruction may have been missed.", "The values leave out spin–orbit coupling.", "The remaining notes are on the crystal's structure and ground state.", "In a wide-gap oxide of Ti, V, Nb, Ta, Mo or W, the gap in r²SCAN is typically 0 to 15% below the measured edge of absorption, by our tests."], "values": {"surface_energy_J_per_m2": 0.92, "ionisation_energy_eV": 5.62, "electron_affinity_eV": 1.49, "ionisation_energy_hse06_eV": 6.29, "electron_affinity_hse06_eV": 1.17, "gap_at_face_eV": 3.96, "filled_surface_states_above_valence_top_eV": 0.17, "tensile_surface_stress_averaged_over_directions_N_per_m": 0.2, "outer_atoms_move_out_from_slab_middle_A": {"O": -0.45}}, "structure": {"cell": {"a": 10.533, "b": 6.094, "c": 6.169, "beta": 125.14}, "sites": [["Ba", "4i", 0.2479, 0, 0.7412], ["La", "2a", 0, 0, 0], ["Ta", "2d", 0, 0.5, 0.5], ["O", "4i", 0.2738, 0, 0.2023], ["O", "8j", 0.0394, 0.269, 0.3145]], "relaxed_in": "r²SCAN", "starting_structure": "a calculated one from the Materials Project", "slab": {"atoms": 60, "thickness_A": 18.4, "surface_cell": {"a": 6.08, "b": 8.67, "gamma": 90.1}}}, "ground_state": {"method": "r²SCAN", "program": "dft", "energy_above_hull_meV_per_atom": 0, "magnetic_order": "none"}, "run_times": {"this_property": ["The learned potential PET-OMat, first guess at the structure, which DFT may not use (10 atoms): 8 s on 4 vCPUs (Intel Xeon).", "The learned potential PET-OMat, screening and relaxations of candidate slabs, 3 runs (at most 128 atoms): from 74 s (1 face) to 7.2 min (12 faces) on 16 vCPUs, summing to 10 min.", "r²SCAN relaxation in a fixed cell, 6 runs (cell with vacuum): from 35 s (40 atoms, 6 k-points, 8 steps) to 65 s (80 atoms, 6 k-points, 9 steps) on 16 vCPUs (AMD EPYC), summing to 4.8 min.", "r²SCAN single point, 11 runs: from 15 s (10 atoms, 1,053 k-points) to 95 s (40 atoms, 81 k-points, cell with vacuum) on 16 vCPUs (AMD EPYC), summing to 6.3 min.", "r²SCAN single point, 6 runs: from 11 s (10 atoms, 80 k-points) to 36 s (40 atoms, 4 k-points, cell with vacuum) on 4 vCPUs (AMD EPYC), summing to 1.9 min.", "r²SCAN single point with band energies, 3 runs (cell with vacuum): from 58 s (60 atoms, 12 k-points, bands at 20 k-points) to 86 s (80 atoms, 8 k-points, bands at 17 k-points) on 16 vCPUs (AMD EPYC), summing to 3.6 min.", "r²SCAN single point with band energies, 2 runs (10 atoms, bands at 1 k-point): 6 s (3×3×3 k-mesh) and 7 s (48 k-points) on 4 vCPUs (AMD EPYC).", "HSE06 single point with band energies (10 atoms, 3×3×3 k-mesh, bands at 8 k-points): 17 s on 16 vCPUs (AMD EPYC).", "HSE06 single point, 3 runs (4 k-points, cell with vacuum): from 5.2 min (30 atoms) to 1.8 h (60 atoms) on 16 vCPUs (AMD EPYC), summing to 2.1 h.", "Together these used 41 vCPU-hours.", "These runs were for 4 cuts of its faces together."]}}